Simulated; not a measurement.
{"formula": "BaCuIrO5", "space_group": "C2/c", "property": "altermagnetism and spin splitting", "method": {"name": "r²SCAN+U (U = 3 eV on Cu)", "program": "dft", "known_error": "Its classing of a given order agreed with a second analysis for all 137 antiferromagnets in our tests, so it is as sure as the calculated order and structure."}, "notes": ["These values belong to the calculated collinear order, which may well not be the real one, and another order would have others.", "In the calculated order, spins are opposed in all of the Cu–Ir pairs at 3.53 Å and in none of the Ir–Ir pairs at 3.65 Å. The real crystal's pattern can be another.", "The values leave out spin–orbit coupling.", "The remaining notes are on the crystal's structure and ground state.", "The magnetic orders were compared without spin–orbit coupling, which is strong on Ir, and can change which is lowest.", "r²SCAN+U can choose the wrong magnetic order, or give one to a crystal that really has none.", "Where Cu is beyond divalent, the gap and the moments can be false: r²SCAN with a U gave both to LaCuO₃, whose films are paramagnetic metals (Wang et al., arXiv:2504.07369, 2025)."], "caution": "The crystal's structure or ground state is in some doubt; see the notes after the results.", "structure": {"cell": {"a": 6.467, "b": 9.632, "c": 7.306, "beta": 107.31}, "sites": [["Ba", "4e", 0, 0.339, 0.25], ["Cu", "4e", 0, 0.6868, 0.25], ["Ir", "4a", 0, 0, 0], ["O", "4e", 0, 0.0651, 0.25], ["O", "8f", 0.0797, 0.1852, 0.588], ["O", "8f", 0.2008, 0.443, 0.9411]], "relaxed_in": "r²SCAN+U (U = 3 eV on Cu)", "starting_structure": "a calculated one from the Alexandria database"}, "values": {"is_altermagnet": false, "largest_spin_moment_within_a_sphere_μB": 0.99, "best_other_order_less_best_altermagnet_meV_per_magnetic_atom": -36}, "ground_state": {"method": "r²SCAN+U", "program": "dft", "energy_above_hull_meV_per_atom": 91, "magnetic_order": "antiferromagnetic"}, "notes_on_the_results": {"notes": ["It isn't an altermagnet, since a translation takes one spin's atoms to the other's, which makes the two spins' bands the same at every k-point. Of the orders that were searched, the best altermagnet lies 36 meV per Cu or Ir atom higher. That compares the best order of each sort on the structure and k-points of the search's rougher runs, and so leaves out what each gains by relaxing.", "The remaining notes are on the crystal's structure and ground state.", "The crystal has moments on Ir, which has no U, and in our tests on such compounds so narrow a gap in r²SCAN+U was typically a seventh of HSE06's."]}}